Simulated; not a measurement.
{"formula": "Cu3VSe4", "space_group": "P-43m", "property": "surface energy and band edges", "of": {"face": "(1 1 1)", "terminations": ["V, with 3 Se at 0.78 Å beneath it as cut", "3 Cu, with Se at 0.73 Å beneath it as cut"]}, "method": {"name": "r²SCAN on a slab, with HSE06 for the band edges that are marked so", "program": "dft", "known_error": "In our tests on ten faces, ionisation energies were on average 0.4 eV off in HSE06 and 0.8 in r²SCAN, and up to 1.1 and 1.7 too low (MgO), and seven faces' affinities 0.3 and 0.4 eV off on average, and up to 0.9 and 1.2; the surface energy is untested."}, "notes": ["The band edges given are the crystal's own.", "The surface stress is rough: in our test on one face of a metal, it went from 0.8 to 1.9 N/m with the mesh and the thickness.", "The slab's two sides differ, so its energy and stress are their means, and any pair of numbers is in the order of the terminations.", "The slab is bare and stoichiometric. A learned potential (PET-OMat) chose its cut and starting positions, from which r²SCAN relaxed it, with its middle held. A reconstruction may have been missed.", "The remaining notes are on the crystal's structure and ground state.", "r²SCAN puts Cu's and Ag's filled d levels too high, so such a compound's gap is typically 0.6 to 1.1 eV too narrow, and can close."], "caution": "Some of these results are doubtful; see the notes after them.", "structure": {"cell": {"a": 5.582}, "sites": [["Cu", "3c", 0, 0.5, 0.5], ["V", "1b", 0.5, 0.5, 0.5], ["Se", "4e", 0.2573, 0.2573, 0.2573]], "relaxed_in": "r²SCAN", "starting_structure": "a calculated one from the Materials Project", "slab": {"atoms": 48, "thickness_A": 19.3, "surface_cell": {"a": 7.89, "b": 7.89, "gamma": 60.0}}}, "values": {"mean_surface_energy_J_per_m2": 0.61, "ionisation_energy_eV": [4.44, 5.8], "electron_affinity_eV": [3.44, 4.81], "ionisation_energy_hse06_eV": [4.47, 6.46], "electron_affinity_hse06_eV": [2.74, 4.73], "work_function_eV": [4.4, 5.77], "mean_tensile_surface_stress_averaged_over_directions_N_per_m": 0.3, "outer_atoms_move_out_from_slab_middle_A": [{"V": -0.11}, {"Cu": -0.39}]}, "ground_state": {"method": "r²SCAN", "program": "dft", "energy_above_hull_meV_per_atom": 0, "magnetic_order": "none"}, "notes_on_the_results": {"notes": ["Relaxing moves Se atoms by up to 1.2 Å, so the values are of a face that has rearranged, and may no longer end as it was cut.", "The slab has next to no gap, because its faces have states of their own or charge passes between them. Moments or a larger reconstruction could open a gap and lower the energy.", "HSE06 was run on a mesh that is coarse for a slab with no gap, so its band edges are less sure.", "HSE06 changes the step in potential across the face by 0.4 eV, far more than usual, so its band edges are less sure.", "The cut breaks 5.6 Cu–Se (2.39 Å) and 1.9 V–Se (2.35 Å) bonds per nm², besides 5.6 Cu–V (2.79 Å) contacts, for the two new faces together."]}, "run_times": {"this_property": ["The learned potential PET-OMat, first guess at the structure, which DFT may not use (8 atoms): 9 s on 4 vCPUs (AMD EPYC).", "The learned potential PET-OMat, screening and relaxations of candidate slabs, 3 runs (at most 128 atoms): from 41 s (1 face) to 2.7 min (8 faces) on 16 vCPUs (AMD EPYC), summing to 4.3 min.", "r²SCAN single point, 10 runs (cell with vacuum): from 29 s (48 atoms, 16 k-points) to 63 s (48 atoms, 49 k-points) on 16 vCPUs (AMD EPYC), summing to 7.7 min.", "r²SCAN single point, 9 runs: from 17 s (8 atoms, 252 k-points) to 54 s (48 atoms, 9 k-points, cell with vacuum) on 4 vCPUs (AMD EPYC), summing to 5.5 min.", "r²SCAN relaxation in a fixed cell, 7 runs (cell with vacuum): from 27 s (24 atoms, 12 k-points, 4 steps) to 48 s (48 atoms, 25 k-points, 4 steps) on 16 vCPUs (AMD EPYC), summing to 4.3 min.", "r²SCAN single point with band energies, 3 runs (cell with vacuum): from 73 s (64 atoms, 16 k-points, bands at 10 k-points) to 1.8 min (40 atoms, 24 k-points, bands at 29 k-points) on 16 vCPUs (AMD EPYC), summing to 4.3 min.", "r²SCAN single point with band energies, 2 runs (8 atoms, bands at 1 k-point): 8 s (5×5×5 k-mesh) and 8 s (108 k-points) on 4 vCPUs (AMD EPYC).", "HSE06 single point with band energies (8 atoms, 5×5×5 k-mesh, bands at 4 k-points): 32 s on 16 vCPUs (Intel Xeon 6975P-C).", "HSE06 single point, 3 runs (9 k-points, cell with vacuum): from 85 s (24 atoms) to 3.9 min (32 atoms) on 16 vCPUs (AMD EPYC), summing to 8.2 min.", "Together these used 8.2 vCPU-hours.", "These runs were for 4 cuts of its faces together."]}}